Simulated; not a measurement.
{"formula": "Sc6RuZn5", "space_group": "Cmmm", "property": "surface energy and work function", "of": {"face": "(0 1 0)", "termination": "Sc2Zn2, with Sc2RuZn at 2.30 Å beneath it as cut"}, "method": {"name": "r²SCAN on a slab", "program": "dft", "known_error": "In our r²SCAN tests, work functions were 0.2 eV too low on average and up to 0.7 (37 faces of 16 crystals), and five elements' mean surface energies within 21% of measurement; compounds' are untested."}, "notes": ["The surface stress is rough: in our test on one face of a metal, it went from 0.8 to 1.9 N/m with the mesh and the thickness.", "The cut breaks 25.8 Sc–Zn (2.88 to 2.92 Å), 12.9 Sc–Sc (3.38 Å) and 12.9 Zn–Zn (3.27 to 3.29 Å) bonds per nm², for the two new faces together.", "The slab is bare and stoichiometric. A learned potential (PET-OMat) chose its cut and starting positions, from which r²SCAN relaxed it. A reconstruction may have been missed, and no other thickness was tried."], "structure": {"cell": {"a": 4.659, "b": 13.97, "c": 6.663}, "sites": [["Sc", "4k", 0, 0, 0.2404], ["Sc", "8n", 0, 0.3375, 0.2435], ["Ru", "2b", 0.5, 0, 0], ["Zn", "2c", 0.5, 0, 0.5], ["Zn", "4i", 0, 0.167, 0], ["Zn", "4j", 0, 0.1677, 0.5]], "relaxed_in": "r²SCAN", "starting_structure": "a calculated one from the Alexandria database", "slab": {"atoms": 24, "thickness_A": 14.0, "surface_cell": {"a": 4.66, "b": 6.66, "gamma": 90.0}}}, "values": {"surface_energy_J_per_m2": 1.43, "work_function_eV": 3.88, "tensile_surface_stress_averaged_over_directions_N_per_m": 0.8, "outer_atoms_move_out_from_slab_middle_A": {"Sc": 0.01, "Zn": -0.1}}, "ground_state": {"method": "r²SCAN", "program": "dft", "energy_above_hull_meV_per_atom": 0, "magnetic_order": "none"}, "run_times": {"this_property": ["The learned potential PET-OMat, first guess at the structure, which DFT may not use (12 atoms): 8 s on 4 vCPUs (AMD EPYC).", "The learned potential PET-OMat, screening and relaxations of candidate slabs, 3 runs (at most 112 atoms): from 43 s (1 face) to 3.9 min (14 faces) on 16 vCPUs (AMD EPYC), summing to 6.4 min.", "r²SCAN relaxation in a fixed cell, 3 runs (cell with vacuum): from 52 s (24 atoms, 64 k-points, 4 steps) to 96 s (60 atoms, 18 k-points, 5 steps) on 16 vCPUs (Intel Xeon), summing to 3.5 min.", "r²SCAN single point, 6 runs: from 38 s (12 atoms, 1,440 k-points) to 80 s (12 atoms, 1,008 k-points) on 16 vCPUs (Intel Xeon), summing to 5.2 min.", "Together these used 4.0 vCPU-hours.", "These runs were for 3 cuts of its faces together."]}}